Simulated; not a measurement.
{"material": "amorphous SiO₂/largely crystalline HfO₂ with an oxide layer of 50% P and 50% V, at 10.9×10¹⁴ cations/cm²", "family": "thinner and thicker dipole layers between amorphous silica and largely crystalline hafnia", "design": {"dopant": "P", "codopant": "V", "share": 50, "cations": 12}, "added_cations_1e14_per_cm2": {"P": 5.44, "V": 5.44}, "method": "Learned potentials made this structure. NEP89 quenched the two films, and PET-MAD relaxed them, and then, with every mass set to 25 u, melted the middle of the stack at 5000 K, held it at 3200 K for 4.5 ps, cooled it to 1400 K in 9 ps and then to 100 K, and relaxed it. r²SCAN at 500 eV (PAW, Γ point, dipole correction) then relaxed it for up to 12 steps, towards 0.12 eV/Å. Atoms tagged 0 stayed where the potentials put them, and those tagged 2 moved as one body. The undoped stacks' and crystalline oxides' values were calculated beforehand in the DFT code, with the same PAW files. A threshold shift is the vacuum step of a blank, which is the same stack with a layer of HfO₂, less this stack's. In trials with P alone, at eight cations a cell, no chain of bonds joined the silica to the hafnia in 3 of 16 cells. The shift of such a cell is that of two separate faces with the oxide between them, and not of a bonded gate stack. The blank's layer has as many cations as this one. What HSE06 adds to the blank is taken from a blank with eight. No cell was tested for whether bonds still join the silica to the hafnia.", "check_against_measurements": "At this dose the method failed its check. With La, Al and Y, mean shifts from the blank were 0.37 V off, where predicting no shift gives 0.29, though the three came out in the measured order. From the stack with no layer, which wasn't the check's zero, they were 0.20 V off. The measured values were interpolated or scaled from other doses, and the other elements and quantities are unchecked at this one. No measured shift was compared for P. No measured shift was compared for V.", "limits": "There is no silicon channel, gate metal or fixed charge, and the layer was put at the interface by hand. The potentials have no explicit long-range electrostatics. PET-MAD's energies favour large dipoles more than r²SCAN's do, so it probably exaggerates differences between layers. The slab's free faces can set its gap. The melt's height is fixed by an assumed volume for each oxide, which the added thickness mostly repeats.", "note": "This is one small glass. Its step scatters from glass to glass by 0.6 to 1.2 V, depending on the layer, so only the mean of many is a prediction. A state's shares are as the DFT code divides it among the atoms, and another division would give other shares.", "zero_of_the_shifts": "The blank only adds HfO₂ to HfO₂, which should shift nothing, yet its vacuum step lies 0.41 ± 0.05 V from that of the stack with no layer, for an unknown cause. So the zero of these shifts is unsure by about that much, and those from the blank were mostly more negative than the measured ones.", "r2SCAN": {"vacuum_step_hafnia_less_silica_eV": 0.062, "slab_gap_eV": 1.036, "highest_filled_state_shares": {"O": 0.93, "Si": 0.0, "Hf": 0.04, "V": 0.02, "P": 0.0}, "lowest_empty_state_shares": {"O": 0.26, "Si": 0.01, "Hf": 0.0, "V": 0.72, "P": 0.0}, "threshold_shift_V": -0.806, "largest_force_left_eV_per_angstrom": 0.743, "dopants": {"P": {"effective_coordination_number": 3.94, "oxygen_bond_angstrom": 1.525, "share_of_its_oxygens_on_Si": 0.25, "share_of_its_oxygens_on_Hf": 0.46}, "V": {"effective_coordination_number": 3.71, "oxygen_bond_angstrom": 1.711, "share_of_its_oxygens_on_Si": 0.22, "share_of_its_oxygens_on_Hf": 0.48}}, "Si_O_Si_bridges": 40, "oxygens_on_one_Si": 16, "O_O_bonds": 0}, "structure_from_the_learned_potentials": {"cell_angstrom": [10.5, 10.5, 32.0], "elements": "O O O Si O Si O Si O O O Si Si O Si O Si O O Si O O O Si Si O O O Si Si O Si O Si O Si O Si O Si O O Si O Si O O O O Si O O O O O O O O O O Si O Si O Si O O O O O Si O Hf Hf O Hf O O O O O O Hf O Hf Hf O Hf O Hf O O O O O Hf Hf Hf O O Hf O Hf O O O O Hf Hf O O O Hf O O O Hf O O Hf O O O Hf O O O O O O Hf O Hf O O O Hf O O Hf O O Hf O O V O P O O O V V P P O V O O O O O V O O V O O O O O O O P P O O O O O O O O O O P", "tags": "111010011010001111101001000000111001010101100100101101010011110010001110222112122122121111221112111212121121212122121122212221212111212212121221111111111111111111111111111111111111111111", "positions_angstrom": [[2.478, 5.915, 10.04], [4.481, 0.729, 9.9], [5.928, 8.551, 10.063], [3.048, 6.274, 8.536], [6.033, 6.018, 9.965], [3.704, 4.766, 6.071], [3.866, 1.414, 7.581], [5.222, 8.346, 11.526], [1.56, 7.702, 14.898], [5.513, 8.206, 5.456], [6.082, 2.752, 13.846], [8.765, 9.824, 6.389], [5.03, 0.634, 8.398], [2.208, 0.648, 5.632], [1.392, 8.385, 13.478], [6.245, 7.823, 12.613], [5.651, 7.302, 9.059], [0.147, 9.425, 13.407], [8.315, 1.243, 9.975], [8.962, 6.721, 6.58], [3.933, 7.408, 11.551], [8.94, 5.704, 7.86], [10.147, 10.12, 5.544], [2.596, 6.507, 11.55], [7.987, 1.631, 8.375], [7.657, 6.452, 5.609], [0.04, 3.918, 9.017], [5.44, 9.821, 7.506], [5.764, 9.775, 5.9], [8.961, 4.293, 8.656], [4.797, 9.842, 11.976], [7.869, 7.961, 12.476], [0.357, 1.483, 8.918], [3.611, 1.467, 5.981], [2.461, 5.691, 5.468], [6.891, 4.058, 13.455], [8.666, 0.412, 7.578], [8.959, 0.149, 11.032], [1.766, 6.825, 7.715], [0.722, 10.42, 9.108], [6.324, 6.992, 7.653], [8.212, 6.699, 11.456], [3.005, 1.104, 10.414], [6.371, 1.542, 8.448], [6.106, 6.777, 6.048], [9.342, 1.073, 12.361], [8.414, 3.063, 7.726], [5.112, 5.533, 5.645], [2.097, 10.356, 9.963], [1.471, 6.856, 6.106], [8.155, 9.397, 11.719], [10.086, 9.85, 10.116], [4.819, 0.511, 5.304], [3.222, 3.082, 13.559], [8.879, 8.308, 6.985], [5.485, 4.35, 16.586], [3.632, 4.993, 7.691], [3.628, 3.132, 5.658], [1.399, 7.448, 12.137], [0.129, 2.891, 11.337], [1.1, 9.769, 20.013], [6.544, 4.621, 12.005], [1.202, 9.896, 6.051], [1.726, 8.403, 5.571], [7.27, 5.503, 10.878], [1.096, 9.805, 7.655], [4.09, 7.516, 8.734], [7.354, 10.024, 5.572], [8.149, 4.456, 10.02], [2.37, 2.551, 10.04], [0.744, 2.754, 9.849], [10.402, 6.494, 5.838], [4.199, 9.319, 26.262], [9.456, 9.314, 26.274], [5.346, 0.566, 26.696], [2.663, 9.366, 22.523], [1.204, 3.852, 22.99], [0.42, 2.314, 24.877], [4.677, 1.764, 18.639], [5.671, 5.818, 24.877], [5.342, 4.069, 26.691], [4.557, 6.568, 15.837], [4.195, 5.816, 26.261], [8.202, 2.314, 24.691], [3.996, 3.23, 17.694], [1.537, 0.566, 25.159], [3.279, 9.488, 15.929], [9.376, 9.037, 22.688], [1.945, 0.678, 23.078], [7.76, 5.907, 22.412], [0.422, 9.316, 24.879], [8.197, 5.818, 24.69], [3.706, 2.378, 15.966], [9.746, 1.899, 22.476], [3.697, 4.066, 22.665], [1.532, 7.565, 25.155], [7.858, 8.241, 15.895], [6.164, 2.177, 19.877], [6.717, 7.59, 23.084], [2.906, 0.571, 26.634], [3.61, 2.082, 22.614], [0.099, 7.56, 26.689], [0.939, 8.4, 16.837], [5.341, 7.566, 26.692], [6.923, 0.533, 23.137], [4.872, 9.3, 18.125], [8.16, 0.566, 26.652], [3.846, 7.792, 19.781], [4.196, 2.316, 26.264], [7.446, 5.738, 20.33], [2.945, 5.812, 24.672], [6.957, 4.126, 23.107], [1.533, 4.064, 25.157], [2.951, 9.327, 24.674], [6.784, 0.359, 19.12], [5.677, 9.319, 24.882], [7.647, 2.326, 22.517], [5.381, 5.703, 21.486], [2.902, 4.067, 26.63], [9.454, 2.312, 26.274], [0.417, 5.813, 24.874], [0.68, 8.943, 18.738], [8.156, 7.567, 26.647], [6.787, 4.067, 25.173], [0.099, 4.063, 26.691], [0.548, 10.24, 15.909], [2.949, 2.314, 24.673], [2.758, 2.079, 20.771], [2.903, 7.568, 26.624], [7.969, 9.446, 21.526], [6.046, 9.323, 22.238], [1.948, 7.531, 23.086], [9.451, 5.812, 26.273], [3.054, 5.028, 17.88], [8.156, 4.065, 26.647], [8.206, 9.324, 24.691], [3.441, 6.016, 22.438], [0.103, 0.563, 26.694], [9.327, 7.165, 22.554], [6.791, 0.567, 25.176], [9.275, 4.498, 22.074], [5.676, 2.316, 24.883], [6.786, 7.567, 25.174], [2.682, 9.448, 20.341], [0.887, 0.854, 19.645], [4.429, 8.538, 16.482], [2.82, 6.354, 20.58], [1.634, 2.216, 19.753], [2.72, 5.301, 12.616], [8.521, 3.66, 13.362], [5.626, 4.141, 19.418], [10.468, 3.348, 21.978], [9.979, 2.753, 13.0], [6.316, 9.466, 18.811], [5.842, 5.64, 15.882], [3.002, 7.596, 17.599], [5.026, 1.875, 15.002], [0.489, 9.456, 21.493], [4.26, 8.029, 21.956], [0.796, 3.969, 13.513], [4.429, 0.44, 14.095], [5.812, 8.86, 20.183], [10.048, 0.088, 14.629], [6.998, 6.431, 16.448], [2.117, 2.635, 18.392], [2.551, 5.973, 16.636], [10.346, 1.857, 14.449], [7.313, 8.726, 17.976], [2.478, 4.934, 15.103], [5.315, 6.526, 19.088], [6.345, 5.26, 14.434], [4.374, 0.036, 22.519], [3.044, 1.031, 12.058], [2.334, 4.24, 13.718], [3.72, 10.43, 12.884], [2.728, 9.361, 13.253], [9.6, 7.976, 16.616], [8.369, 7.767, 13.975], [5.832, 8.88, 15.634], [0.982, 6.229, 16.99], [5.535, 2.183, 21.699], [6.056, 1.308, 16.046], [0.602, 3.234, 20.266], [7.948, 2.497, 20.593], [8.53, 10.203, 15.152], [5.95, 5.526, 20.059]]}, "structure_after_r2SCAN": {"cell_angstrom": [10.5, 10.5, 32.0], "elements": "O O O Si O Si O Si O O O Si Si O Si O Si O O Si O O O Si Si O O O Si Si O Si O Si O Si O Si O Si O O Si O Si O O O O Si O O O O O O O O O O Si O Si O Si O O O O O Si O Hf Hf O Hf O O O O O O Hf O Hf Hf O Hf O Hf O O O O O Hf Hf Hf O O Hf O Hf O O O O Hf Hf O O O Hf O O O Hf O O Hf O O O Hf O O O O O O Hf O Hf O O O Hf O O Hf O O Hf O O V O P O O O V V P P O V O O O O O V O O V O O O O O O O P P O O O O O O O O O O P", "tags": "111010011010001111101001000000111001010101100100101101010011110010001110222112122122121111221112111212121121212122121122212221212111212212121221111111111111111111111111111111111111111111", "positions_angstrom": [[2.57, 5.848, 10.036], [4.493, 0.665, 9.892], [5.92, 8.534, 10.087], [3.048, 6.274, 8.536], [6.048, 5.99, 9.997], [3.704, 4.766, 6.071], [3.866, 1.414, 7.581], [5.266, 8.343, 11.588], [2.071, 7.586, 14.799], [5.513, 8.206, 5.456], [6.47, 2.319, 13.404], [8.765, 9.824, 6.389], [5.03, 0.634, 8.398], [2.208, 0.648, 5.632], [1.556, 8.184, 13.45], [6.338, 7.811, 12.623], [5.654, 7.276, 9.087], [0.271, 9.178, 13.615], [8.348, 1.238, 9.965], [8.962, 6.721, 6.58], [4.01, 7.349, 11.609], [8.94, 5.704, 7.86], [10.147, 10.12, 5.544], [2.748, 6.332, 11.582], [7.987, 1.631, 8.375], [7.657, 6.452, 5.609], [0.04, 3.918, 9.017], [5.44, 9.821, 7.506], [5.764, 9.775, 5.9], [8.961, 4.293, 8.656], [4.871, 9.847, 12.083], [7.956, 7.969, 12.422], [0.37, 1.476, 8.939], [3.611, 1.467, 5.981], [2.461, 5.691, 5.468], [7.227, 3.695, 13.338], [8.666, 0.412, 7.578], [9.037, 0.119, 10.97], [1.766, 6.825, 7.715], [0.738, 10.412, 9.101], [6.324, 6.992, 7.653], [8.264, 6.747, 11.346], [3.031, 1.103, 10.384], [6.371, 1.542, 8.448], [6.106, 6.777, 6.048], [9.683, 0.97, 12.211], [8.414, 3.063, 7.726], [5.112, 5.533, 5.645], [2.099, 10.358, 9.966], [1.471, 6.856, 6.106], [8.192, 9.423, 11.692], [10.077, 9.758, 10.006], [4.819, 0.511, 5.304], [3.84, 2.941, 13.531], [8.879, 8.308, 6.985], [6.506, 4.11, 16.995], [3.632, 4.993, 7.691], [3.628, 3.132, 5.658], [1.469, 7.136, 12.187], [0.309, 2.962, 11.326], [2.118, 8.947, 20.145], [6.788, 4.61, 12.097], [1.202, 9.896, 6.051], [1.726, 8.403, 5.571], [7.326, 5.505, 10.89], [1.096, 9.805, 7.655], [4.09, 7.516, 8.734], [7.354, 10.024, 5.572], [8.15, 4.444, 10.001], [2.442, 2.547, 9.934], [0.814, 2.769, 9.807], [10.402, 6.494, 5.838], [5.394, 8.378, 26.402], [10.651, 8.374, 26.414], [6.541, -0.374, 26.836], [3.801, 8.435, 22.688], [2.342, 3.05, 23.143], [1.614, 1.374, 25.017], [6.331, 1.258, 18.189], [6.866, 4.877, 25.017], [6.537, 3.128, 26.831], [5.259, 6.074, 15.977], [5.39, 4.875, 26.401], [9.397, 1.374, 24.831], [5.222, 2.724, 17.888], [2.732, -0.374, 25.299], [3.746, 8.885, 16.354], [10.382, 8.181, 22.798], [3.118, -0.232, 23.194], [9.001, 5.008, 22.558], [1.617, 8.375, 25.019], [9.392, 4.877, 24.83], [4.724, 2.449, 15.954], [10.9, 1.148, 22.5], [4.833, 3.108, 22.812], [2.726, 6.624, 25.295], [8.455, 7.969, 15.88], [7.268, 1.388, 20.003], [7.885, 6.649, 23.22], [4.1, -0.37, 26.774], [4.836, 1.133, 22.803], [1.294, 6.62, 26.829], [1.59, 8.015, 16.812], [6.536, 6.626, 26.832], [8.201, -0.462, 23.249], [5.695, 8.814, 18.357], [9.355, -0.374, 26.792], [4.796, 6.819, 19.96], [5.391, 1.375, 26.404], [8.468, 4.816, 20.471], [4.14, 4.872, 24.812], [8.249, 3.207, 23.228], [2.728, 3.124, 25.297], [4.145, 8.386, 24.814], [7.711, -0.512, 19.531], [6.872, 8.378, 25.022], [8.8, 1.373, 22.632], [6.427, 4.836, 21.718], [4.097, 3.127, 26.77], [10.648, 1.371, 26.414], [1.612, 4.872, 25.014], [1.596, 8.295, 18.786], [9.351, 6.626, 26.787], [7.982, 3.126, 25.313], [1.294, 3.122, 26.831], [1.13, 10.029, 16.091], [4.144, 1.373, 24.813], [4.169, 1.081, 20.868], [4.098, 6.628, 26.764], [9.008, 8.382, 21.532], [7.155, 8.342, 22.34], [3.057, 6.609, 23.221], [10.646, 4.872, 26.413], [3.654, 4.232, 17.772], [9.35, 3.125, 26.787], [9.4, 8.383, 24.831], [4.511, 5.059, 22.626], [1.298, -0.377, 26.834], [10.516, 6.312, 22.75], [7.986, -0.373, 25.316], [10.561, 3.786, 21.931], [6.871, 1.376, 25.023], [7.981, 6.627, 25.314], [3.654, 8.472, 20.506], [2.146, 0.057, 19.8], [5.066, 8.056, 16.817], [3.861, 5.362, 20.76], [3.011, 1.329, 19.91], [3.027, 5.031, 12.507], [8.882, 3.442, 13.321], [6.504, 3.316, 19.704], [11.688, 2.574, 22.041], [10.329, 2.508, 12.986], [7.146, 8.713, 18.997], [6.581, 5.216, 15.992], [4.085, 6.822, 17.928], [5.369, 1.591, 14.668], [1.438, 8.668, 21.587], [5.346, 7.085, 22.155], [1.334, 3.539, 13.566], [4.058, 0.317, 14.206], [6.744, 7.924, 20.271], [10.479, -0.178, 14.949], [7.786, 6.067, 16.19], [3.545, 1.75, 18.572], [3.389, 5.427, 16.742], [10.604, 1.526, 14.402], [8.051, 8.095, 17.977], [2.991, 4.757, 15.021], [6.328, 5.645, 19.284], [6.739, 4.59, 14.59], [5.55, -0.905, 22.656], [3.093, 1.065, 12.014], [2.83, 4.001, 13.694], [3.653, 10.392, 12.851], [2.599, 9.326, 12.85], [10.264, 7.661, 16.418], [8.574, 7.72, 13.863], [6.346, 8.429, 15.83], [1.867, 5.964, 17.076], [6.749, 1.27, 21.885], [6.396, 0.653, 15.387], [2.068, 2.414, 20.449], [9.023, 1.669, 20.658], [8.963, 10.012, 15.543], [6.962, 4.695, 20.302]]}, "run_times": ["melt and quench of 2 cells with the learned potential PET-MAD, 64 runs (186 atoms): 2,482 to 6,458 s each on 4 vCPUs (AMD EPYC, Intel Xeon).", "r²SCAN relaxation, 127 runs (186 atoms): 178 to 1,046 s each on 16 vCPUs (AMD EPYC, Intel Xeon).", "HSE06 single point, 4 runs (186 atoms): 775 to 1,343 s each on 16 vCPUs (AMD EPYC, Intel Xeon)."]}